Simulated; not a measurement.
{"formula": "Cu", "space_group": "Fm-3m", "property": "sound speeds, the Debye temperature, and rough estimates of the thermal conductivity", "method": {"name": "Christoffel's equation for sound, starting from the crystal as relaxed in rVV10", "program": "VASP 6.6.1", "run_in": "rVV10", "by_quantity": ["Debye temperature, longitudinal speed of sound, transverse speed of sound: rVV10, from the elastic constants"], "in_general": "The elastic constants, from strained cells in the ground state's own method, give the speeds and the Debye temperature. Cahill's model gives the conductivity of a glass, and Slack's formula a rough one for the crystal, with no scattering calculated and the anharmonicity guessed from Poisson's ratio. In our test on 51 measured crystals, with r²SCAN's elastic constants, Slack's was typically off by a factor of 2.6, either way. The ground state's own program gives the stresses. Our own scripts fit the elastic constants to them, and apply the published formulas."}, "values": {"longitudinal_sound_speed_of_a_polycrystal_in_km/s": 4.86, "shear_sound_speed_of_a_polycrystal_in_km/s": 2.38, "Debye_mean_of_the_sound_speeds_in_km/s": 2.62, "highest_sound_speed_in_any_direction_in_km/s": 5.26, "lowest_sound_speed_in_any_direction_in_km/s": 1.71, "acoustic_impedance_of_a_polycrystal_in_MRayl": 42.2, "Debye_temperature_from_the_elastic_constants_in_K": 340, "least_lattice_thermal_conductivity_at_300_K_by_Cahill's_model_in_W/(m_K)": 0.91, "lattice_thermal_conductivity_at_300_K_by_Slack's_formula_in_W/(m_K)": null}, "structure": {"cell": {"a": 3.648}, "sites": [["Cu", "4a", 0, 0, 0]], "relaxed_in": "rVV10", "starting_structure": "a measured one from the Crystallography Open Database"}, "notes_on_the_results": {"notes": ["Sound, from the elastic constants by VASP's rVV10: in a polycrystal 4.86 km/s lengthwise and 2.38 in shear, from a bulk modulus of 140 GPa, a shear modulus of 49.0 GPa and a density of 8.69 g/cm³. Its acoustic impedance is 42.2 MRayl.", "The three waves' speeds in km/s are 4.47, 2.95 and 2.95 along a. Over all directions they range from 1.71 to 5.26.", "Debye temperature: 340 K, from a mean speed of 2.62 km/s, which is over the single crystal's directions and weights the slowest waves most.", "Cahill's model gives 0.91 W/(m K) at 300 K for the conductivity that its lattice would have as a glass, which is roughly the least that it could have.", "In rVV10 it is a metal, whose electrons carry and scatter heat, so Slack's estimate is left out."]}, "run_times": {"this_calculation": ["The learned potential PET-OMat, finite-difference Hessian to precondition DFT's relaxation, 2 runs (1 atom): 1 s each on 4 vCPUs (AMD EPYC).", "VASP, rVV10 relaxation in a fixed cell for the elastic constants, 2 runs (1 atom, 32×32×32 k-mesh, 1 step): 96 s to 1.9 min each on 16 vCPUs (AMD EPYC).", "Together these used 55 vCPU-minutes."]}}